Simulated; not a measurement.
{"formula": "BaCu2Sb2", "space_group": "I4/mmm", "property": "relaxed structure and formation energy", "method": {"name": "r²SCAN", "program": "dft", "known_error": "On compounds other than oxides and halides in our tests, it missed measured formation enthalpies by 0.06 eV per atom and volumes by 1.6% on average. Its competing phases and elements may have used one too. Put on one zero, their energies agreed within 0.13 meV per atom in nine of ten, but about one magnetic run in fifty ended in another state."}, "notes": ["A learned potential took the relaxation's first steps, and DFT finished it. No distortion of lower symmetry was looked for, except any that an order of spins or orbitals brings, so the crystal may be unstable against one.", "The values with spin–orbit coupling rest on a further run, with no atom moved. All the others leave it out.", "The hull is built from a list of measured and predicted phases of these elements, in the same method. Most of those were relaxed by a learned potential and then loosely by DFT, which in a few left the potential's cell as it was.", "In our tests the cohesive energies of 22 transition metals missed by 0.4 eV per atom on average, and a compound carries its elements' errors in proportion.", "The states at the Fermi level are averaged over about 0.1 eV.", "A label such as Ba1 counts that element's sites, in the structure's order.", "The formation energy is relative to bcc Ba, fcc Cu and rhombohedral Sb."], "caution": "Some of these results are doubtful; see the notes after them.", "structure": {"cell": {"a": 4.67, "c": 32.666}, "sites": [["Ba", "2a", 0, 0, 0], ["Ba", "4e", 0, 0, 0.3349], ["Cu", "4e", 0, 0, 0.2074], ["Cu", "8g", 0, 0.5, 0.0843], ["Sb", "4d", 0, 0.5, 0.25], ["Sb", "4e", 0, 0, 0.1259], ["Sb", "4e", 0, 0, 0.4549]], "relaxed_in": "r²SCAN", "before_relaxation": {"source": "a calculated one from the Materials Cloud three-dimensional crystals database, as copied in the data set Massive Atomic Diversity", "space_group": "I4/mmm", "cell": {"a": 4.617, "c": 32.222}, "sites": [["Ba", "2a", 0, 0, 0], ["Ba", "4e", 0, 0, 0.3352], ["Cu", "4e", 0, 0, 0.207], ["Cu", "8g", 0, 0.5, 0.0842], ["Sb", "4d", 0, 0.5, 0.25], ["Sb", "4e", 0, 0, 0.1257], ["Sb", "4e", 0, 0, 0.4547]]}}, "values": {"formation_energy_eV_per_atom": -0.54, "energy_above_hull_meV_per_atom": 9, "cohesive_energy_eV_per_atom": 3.52, "band_gap_eV": 0.0, "states_at_fermi_level_per_eV_per_atom": 0.23, "unenhanced_sommerfeld_coefficient_mJ_per_K2_per_mol_of_atoms": 0.55, "density_g_per_cm3": 7.1, "volume_Å3_per_atom": 23.75, "magnetic_order": "none", "formation_energy_with_spin_orbit_eV_per_atom": -0.54, "band_gap_with_spin_orbit_eV": 0.0, "states_at_fermi_level_with_spin_orbit_per_eV_per_atom": 0.24, "dimensions_of_bonding": 3, "is_polar": false, "nearest_neighbours_Å": {"Cu–Sb": 2.66, "Ba–Cu": 3.52}, "neighbours": {"Ba1": "8 Cu at 3.61 Å and 8 Sb at 3.62 Å [2 more Sb at 4.11 Å]", "Ba2": "8 Cu (4 at 3.52 and 4 at 3.58 Å) and 8 Sb (4 at 3.54 and 4 at 3.63 Å) [1 more Sb at 3.92 Å]", "Cu1": "5 Sb (1 at 2.66 and 4 at 2.72 Å) and 4 Ba at 3.58 Å", "Cu2": "4 Sb (2 at 2.66 and 2 at 2.70 Å), 4 Cu at 3.30 Å and 4 Ba (2 at 3.52 and 2 at 3.61 Å)", "Sb1": "4 Cu at 2.72 Å, 4 Sb at 3.30 Å and 4 Ba at 3.63 Å [distorted cuboctahedron]", "Sb2": "5 Cu (1 at 2.66 and 4 at 2.70 Å) and 4 Ba at 3.54 Å [1 more Ba at 4.11 Å]", "Sb3": "4 Cu at 2.66 Å, 1 Sb at 2.95 Å and 4 Ba at 3.62 Å [1 more Ba at 3.92 Å]"}, "lowest_mixture_of_other_formulas": [{"formula": "BaSb2", "space_group": "P2_1/m", "share_of_atoms": 0.6, "formation_energy_eV_per_atom": -0.895, "structure_is_from": "the Materials Project"}, {"formula": "Cu", "share_of_atoms": 0.4}], "energy_above_that_mixture_meV_per_atom": -3}, "notes_on_the_results": {"notes": ["The crystal lies 9 meV per atom above another structure of this formula, one built by analogy with a form of BaNi₂As₂, in space group C2/m. That structure has a formation energy of −0.549 eV per atom and 24.1 Å³ per atom, and is listed with 5 atoms in its primitive cell. On its own mesh of k-points, that structure's gap is zero in r²SCAN.", "Another structure of this formula, one from the Materials Project in space group P4/nmm, lies 6 meV per atom below the crystal.", "No lower state came from starting with parallel spins.", "Its electrons could fill whole bands, but these overlap the next by at least 0.95 eV."]}, "run_times": {"relaxation_and_ground_state": ["r²SCAN single point, 5 runs (15 atoms): from 15 s (128 k-points, light settings) to 30 s (256 k-points) on 4 vCPUs (AMD EPYC), summing to 2.0 min.", "r²SCAN relaxation (15 atoms, 128 k-points, 5 steps): 18 s on 16 vCPUs (AMD EPYC).", "r²SCAN single point with band energies (15 atoms, 144 k-points, bands at 91 k-points): 21 s on 16 vCPUs (AMD EPYC).", "r²SCAN single point with density of states (15 atoms, 49 k-points, 392-point k-mesh for the density of states): 13 s on 16 vCPUs (AMD EPYC).", "r²SCAN+SOC single point with density of states (15 atoms, 49 k-points, 392-point k-mesh for the density of states): 44 s on 16 vCPUs (AMD EPYC).", "Together these used 34 vCPU-minutes."]}}